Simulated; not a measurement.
{"formula": "Cs2SiS3", "space_group": "C2/m", "property": "dielectric response", "method": {"name": "r²SCAN perturbation theory for the field, and r²SCAN+rVV10 finite displacements for the vibrations, at 0 K", "program": "dft", "known_error": "In our tests against measurements, in r²SCAN, electronic permittivities of main-group and closed-shell compounds were typically 4% too high (65 crystals), and static ones under 20 were 4% off (85, mostly measured at room temperature)."}, "notes": ["The indices and the reflectance, at normal incidence, hold well below the gap and above the vibrations, and the polarisability is by Clausius and Mossotti's relation. A single permittivity is a mean over directions, and the single index and the reflectance follow from the mean electronic permittivity. The principal indices are listed lowest first, and the birefringence is their spread.", "Tensors have x along a and y in the plane of a and b, and a Born tensor is that of the atom at its site's listed position, with a row for each direction of the field. An element's sites are numbered in the structure's order.", "The listed frequencies are harmonic, at Γ and transverse, with each degenerate set given once. Stability away from Γ wasn't calculated.", "The remaining notes are on the crystal's structure and ground state.", "The gap in r²SCAN+rVV10 is typically 20 to 30% too narrow, by our tests."], "structure": {"cell": {"a": 13.57, "b": 7.123, "c": 9.83, "beta": 124.89}, "sites": [["Cs", "4i", 0.0782, 0, 0.3569], ["Cs", "4i", 0.2979, 0, 0.1865], ["Si", "4i", 0.3881, 0, 0.8252], ["S", "4g", 0, 0.2734, 0], ["S", "4i", 0.2186, 0, 0.7796], ["S", "4i", 0.392, 0, 0.6174]], "relaxed_in": "r²SCAN+rVV10", "starting_structure": "a calculated one from the Materials Project"}, "values": {"static_permittivity": 6.68, "electronic_permittivity": 3.37, "ionic_permittivity": 3.31, "refractive_index": 1.84, "principal_refractive_indices": [1.771, 1.837, 1.897], "birefringence": 0.127, "reflectance_below_the_gap": 0.087, "electronic_polarisability_Å3_per_formula_unit": 20.5, "static_permittivity_tensor": [[7.56, 0, -0.12], [0, 5.89, 0], [-0.12, 0, 6.58]], "electronic_permittivity_tensor": [[3.41, 0, 0.08], [0, 3.14, 0], [0.08, 0, 3.56]], "born_charges_e": [{"site": "Cs1", "mean": 1.33, "tensor": [[1.18, 0, 0.24], [0, 1.36, 0], [0.18, 0, 1.43]]}, {"site": "Cs2", "mean": 1.31, "tensor": [[1.36, 0, -0.13], [0, 1.3, 0], [-0.08, 0, 1.26]]}, {"site": "Si", "mean": 2.39, "tensor": [[2.69, 0, 0.2], [0, 1.27, 0], [0.2, 0, 3.2]]}, {"site": "S1", "mean": -1.59, "tensor": [[-1.02, 0, -0.5], [0, -1.67, 0], [-0.47, 0, -2.1]]}, {"site": "S2", "mean": -1.73, "tensor": [[-2.54, 0, -0.2], [0, -1.14, 0], [-0.38, 0, -1.51]]}, {"site": "S3", "mean": -1.7, "tensor": [[-1.67, 0, 0.39], [0, -1.14, 0], [0.55, 0, -2.28]]}], "infrared_active_frequencies_cm-1": [46, 52, 60, 67, 92, 103, 125, 135, 192, 221, 239, 377, 487, 491, 587], "permittivity_that_each_adds": [0.02, 0.7, 0.04, 0.35, 0.81, 0.6, 0.22, 0.0, 0.03, 0.09, 0.01, 0.04, 0.06, 0.22, 0.12], "other_optical_frequencies_cm-1": [28, 45, 45, 48, 62, 65, 88, 104, 119, 163, 175, 198, 240, 276, 347, 390, 555, 585], "highest_polar_longitudinal_frequency_cm-1": 618}, "ground_state": {"method": "r²SCAN+rVV10", "program": "dft", "energy_above_hull_meV_per_atom": 0, "magnetic_order": "none"}, "notes_on_the_results": {"notes": ["Of the 3.31 that the ions add to the mean permittivity, 0.81 comes from the vibration at 92 cm⁻¹ (kinetic energy 52% S, 32% Cs and 17% Si), 0.70 from that at 52 cm⁻¹ (62% Cs and 34% S) and 0.60 from that at 103 cm⁻¹ (47% S, 36% Cs and 17% Si). The polar vibrations' mean frequency, weighted by what each adds and taken over inverse squares, is 79 cm⁻¹.", "The lowest optical vibration's kinetic energy is 67% Cs and 32% S, and the highest one's 65% Si and 35% S.", "The structure's symmetry forbids piezoelectricity."]}, "run_times": {"this_property": ["r²SCAN+rVV10 finite-difference Γ-point phonons with their ground state (12 atoms, 30 k-points): 3.8 min on 4 vCPUs (Intel Xeon 6975P-C).", "r²SCAN DFPT permittivity and Born charges with their ground state (12 atoms, 30 k-points, further k-points of its own for the field's response): 24 s on 4 vCPUs (AMD EPYC 9R45).", "Together these used 17 vCPU-minutes."]}}